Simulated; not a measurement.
{"formula": "CaCoOS", "space_group": "P6_3mc", "property": "magnetic ordering temperature, exchange couplings and magnons", "method": {"name": "r²SCAN fit to collinear orders' energies, with a classical Monte Carlo", "program": "The DFT code and UppASD 6.0.2", "known_error": "On insulators in our tests, it came within a quarter of the measured ordering temperature for 8 of 17, and was mostly too high."}, "notes": ["These values belong to the calculated collinear order, which may well not be the real one, and another order would have others.", "The couplings are from the energies of collinear orders, with the relaxed crystal held. 13 runs were made, in cells of up to 32 atoms. The k-meshes have 20 to 108 points.", "The model leaves out anisotropy, which can hold a collinear order against a small gain.", "The Curie–Weiss temperature is much rougher than an ordering temperature, and can have the wrong sign where couplings compete.", "A coupling's neighbours are the number of such pairs that an atom of its first site has, on average.", "With the same couplings, quantum spins S would have mean-field and Curie–Weiss temperatures (S + 1)/S times as large as these classical ones.", "The remaining notes are on the crystal's structure and ground state.", "r²SCAN can choose the wrong magnetic order, or give one to a crystal that really has none."], "caution": "Some of these results are doubtful; see the notes after them.", "structure": {"cell": {"a": 3.744, "c": 10.954}, "sites": [["Ca", "2b", "1/3", "2/3", 0], ["Co", "2a", 0, 0, 0.2341], ["O", "2a", 0, 0, 0.0641], ["S", "2b", "1/3", "2/3", 0.307]], "relaxed_in": "r²SCAN", "starting_structure": "a calculated one from the Open Quantum Materials Database"}, "values": {"neel_temperature_K": null, "mean_field_temperature_K": null, "curie_weiss_temperature_K": -246, "model_keeps_the_order": false, "magnon_bandwidth_meV": null, "mean_spins_with_what_they_induce_μB": {"Co": 3.0}, "chief_couplings": [{"pair": "Co–Co", "distance_Å": 3.74, "neighbours": 6, "spins": "67% opposed", "J_meV": -9.4}, {"pair": "Co–Co", "distance_Å": 5.48, "neighbours": 2, "spins": "opposed", "J_meV": -0.8}, {"pair": "Co–Co", "distance_Å": 6.48, "neighbours": 6, "spins": "33% opposed", "J_meV": 0.48}, {"pair": "Co–Co", "distance_Å": 6.63, "neighbours": 12, "spins": "33% opposed", "J_meV": -0.29}, {"pair": "Co–Co", "distance_Å": 7.49, "neighbours": 6, "spins": "67% opposed", "J_meV": -0.8}]}, "ground_state": {"method": "r²SCAN", "program": "dft", "energy_above_hull_meV_per_atom": 0, "magnetic_order": "antiferromagnetic"}, "notes_on_the_results": {"notes": ["They are fitted to E = −Σ J e·e over pairs of unit vectors, so a positive J favours parallel spins. There are 5 couplings, out to 7.5 Å, which take in those of longer bonds. The fit misses the energies by 0.19 meV per spin, where those energies span 43 meV per spin.", "All of one atom's couplings add up to: Co +21.8 meV. In such a sum each counts as positive where it favours this order. In the model, parallel spins lie 43 meV per spin above this order, with the structure held.", "Cooled in UppASD, the model ends in a spiral or canted state, 5.9 meV per spin below this order. That gain is 35.2% of the cooled state's energy. In that state the Co–Co pairs at 3.74 Å that are parallel in this order have a mean cosine of −0.50, and the Co–Co pairs at 3.74 Å that are opposed in this order have a mean cosine of −0.50.", "In a classical Monte Carlo (UppASD) the cooled state orders at 54 K, against 130 K in mean field. Since that state isn't the collinear order that was calculated, neither of its temperatures is given as a value. In one direction its order has next to no stiffness, since its layers or chains are hardly coupled or since couplings cancel, and a lone layer or chain of such spins never quite orders. So the Monte Carlo's figure is only an estimate: the temperature at which the order spreads across the finite sample that was simulated, or across one of its layers. Whether and where the real crystal orders would depend on its anisotropy and on quantum fluctuations, which are left out.", "The remaining notes are on the crystal's structure and ground state.", "A non-collinear magnetic order, of which none was calculated, is likely to be lower.", "Without a U, the gap in r²SCAN of a compound with moments on an open d shell can be several times too narrow."]}, "run_times": {"this_property": ["r²SCAN single point, 3 runs (32 atoms, 24 k-points, spin-polarised): 12 to 19 s each on 16 vCPUs (AMD EPYC), summing to 49 s.", "r²SCAN single point, 10 runs (spin-polarised): from 12 s (8 atoms, 108 k-points) to 55 s (32 atoms, 20 k-points) on 4 vCPUs, summing to 5.3 min.", "UppASD, classical Heisenberg Monte Carlo temperature scan with the model's ground state (8 spins and 128 couplings per cell, supercells of some thousands of spins): 55 s on 16 vCPUs (AMD EPYC).", "Together these used 49 vCPU-minutes."]}}